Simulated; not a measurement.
{"compound": "Mn(C5H4tBu)2", "formula": "C18H26Mn", "g_per_mol": 297.3, "ligands_with_charges_guessed_from_their_bond_lengths": {"C5H4tBu": "CC(C)(C)c1cc[cH-]c1, bound by 5 C"}, "crystal": "The start is a measured structure (at 151 K, Walter et al., 2009, doi:10.1021/om800922j; COD 4068539). As it's used here, it's in P2_1/c and is made of molecules, with 2 C18H26Mn in a primitive cell.", "method": "Plane-wave PAW DFT in VASP 6.6.1, at 520 eV, without spin–orbit coupling. rev-vdW-DF2 relaxed the crystal, with its cell and in its starting symmetry unless a mode at Γ proved clearly unstable, and the free molecule. r²SCAN-D4, r²SCAN+rVV10 and, in all but the dearest crystals, PBE0-D4 are single points on those structures. The compound is taken to stay this crystal and to evaporate whole: melting, other crystal forms, the loss of a ligand and decomposition weren't calculated, so a value doesn't show that it can be sublimed. Each molecule is in a cube that keeps it over 9 Å from its images, with a dipole correction. The crystal's k-mesh is 3×2×2 for its energies, in a primitive cell of 6.0×11.0×11.5 Å. PBE0's exact exchange is cut off at 7 Å in both phases. No larger or smaller molecule was tried in the vapour. Every method shares rev-vdW-DF2's harmonic vibrations. The crystal has no thermal expansion or disorder, which overstates the entropy of sublimation and the pressure. The gas is ideal, with one conformer and any mirror image. Above its melting point the real pressure is the liquid's, which is lower. The vibrations come from finite differences, of 0.007 Å in the gas and 0.007 Å in the crystal, in a cell of 180 atoms at one k-point, with Phonopy and no dipole–dipole correction. Imaginary modes count as real, and none as under 8 cm⁻¹. By our own approximation, each group that can turn has a weak further spring, so that its entropy tends to a free rotor's and doesn't grow without limit.", "known_errors": ["In a check against measurements, rev-vdW-DF2 met our marks for enthalpies and temperatures, but missed our mark for changes between like compounds. They're mostly halides, carbonyls, cyclopentadienyls and β-diketonates, with no amide or alkoxide. Some vibrations, single points and gases' shapes were redone after its first scores.", "On 69 measured crystals the enthalpy's mean error was 13% in rev-vdW-DF2, 13% in r²SCAN-D4, 19% in r²SCAN+rVV10 and 11% in PBE0-D4, with biases of +8%, +3%, +17% and +3%. Part of that is the measurements', as two of one compound differ by 13% on average, in the 39 that have several. In rev-vdW-DF2 the change between 92 like pairs was off by 14 kJ/mol (81% of its mean size), with the right sign in 40 of the 53 changes of 10 kJ/mol or more.", "On 29, the kelvins at which a measured pressure is reached were off by 8%, 12%, 8% and 12%, in that order of methods, and the pressures by a mean 1.0, 1.6, 1.0 and 1.7 powers of ten. For the 16 metal-organics, hypothetical packings included, log10 of the calculated pressure over the measured one averaged +1.2, +1.9, +0.1 and +2.4, and 9 M(acac)3's entropies of sublimation were 12 to 20% too high, which r²SCAN+rVV10's high enthalpies offset.", "Hypothetical packings were off by 24% in 25 enthalpies and 15% in 6 temperatures, in rev-vdW-DF2. The worst temperature, ZrBr4's, was off by -44%.", "A second DFT program, our DFT code, repeated 44 early crystals' static energies on the same structures. It differed by a mean 1.5% in r²SCAN+rVV10, but was always lower in rev-vdW-DF2: by 4 to 7% for compounds with carbon, and by up to 18% for halides.", "In small crystals, 680 eV (six tested) or finer grids (five) moved the static energies by 0.6% at most. Another 3 Å on the least vacuum and the mesh's least repeat (eleven) moved them by up to 0.3%, or 2% in SbI3. A larger cell for the vibrations moved six crystals' entropies by up to 1.6%, and their lowest optical modes by up to 7%, but in 39 whose first cell had forces of over 0.04 eV/Å it moved the entropy by up to 6%, and in 17 of those a low mode by 10 to 58%. ", "For a random 30 early molecules of over 35 atoms, a longer search of the gas's shapes, from another seed, gained at most 0.6 kJ/mol (0.3% of the static energy). "], "spin": {"net_unpaired_electrons": "1", "about": "The lowest that was found in r²SCAN, for the molecule in its starting shape. It's held in both phases, with the crystal's molecules parallel.", "others_in_kJ_per_mol_above_it": {"3": 95, "5": 152}}, "sublimation": [{"change": "Mn(C5H4tBu)2, crystal → Mn(C5H4tBu)2, gas", "static_energy_kJ_per_mol": {"rev-vdW-DF2": 111.1, "r²SCAN-D4": 97.1, "r²SCAN+rVV10": 115.9, "PBE0-D4": 93.6, "range": "22.3 kJ/mol, 21% of their mean size"}, "enthalpy_at_298_K_kJ_per_mol": {"rev-vdW-DF2": 105.4, "r²SCAN-D4": 91.5, "r²SCAN+rVV10": 110.3, "PBE0-D4": 87.9, "range": "22.4 kJ/mol, 23% of their mean size"}, "entropy_at_298_K_and_1_bar_J_per_mol_K": 233, "zero_point_change_kJ_per_mol": -4.4}], "vapour_pressure_over_the_crystal": {"°C": [25, 50, 100, 150], "log10_Pa": {"r²SCAN-D4": [1.1, 4.3, 5.8], "r²SCAN+rVV10": [-2.2, -0.7, 1.7, 3.5], "PBE0-D4": [1.8, 3.0, 4.8, 6.3]}, "K_at_which_it_is_133_Pa_(1_Torr)": {"rev-vdW-DF2": 367, "r²SCAN-D4": 318, "r²SCAN+rVV10": 384, "PBE0-D4": 305, "range": "79 K, 23% of their mean size"}}, "parts_of_the_first_static_energy_kJ_per_mol": {"parting_the_rigid_molecules_in_rev-vdW-DF2": 118.9, "their_relaxing_in_the_gas_in_rev-vdW-DF2": -7.8, "the_D4_term_of_r²SCAN-D4": 69.4, "the_D4_term_of_PBE0-D4": 111.4}, "in_rev-vdW-DF2": {"mean_bonds_Å": {"measured": {"Mn–C": 2.144}, "relaxed_crystal": {"Mn–C": 2.121}, "gas": {"Mn–C": 2.109}}, "crystal": {"density_g_per_cm3": 1.308, "short_contacts_between_molecules_Å": {"C···H": 2.67, "H···H": 2.16, "C···C": 3.66}, "lowest_optical_modes_at_Γ_cm-1": "31 39 49 53 54 56 64 64 74 75 77 88", "space_group": "P2_1/c", "hall_symbol": "-P 2ybc", "cell_Å_and_degrees": [6.009, 11.016, 12.454, 90.0, 113.655, 90.0], "fractional_sites": "Mn 0.0000 0.5000 0.5000; C 0.3969 0.6144 0.2796; C 0.3627 0.4440 0.1402; C 0.6824 0.6031 0.1793; C 0.5415 0.5279 0.2351; C 0.8645 0.3264 0.5000; C 0.0355 0.3251 0.4460; C 0.6657 0.4028 0.4301; C 0.9391 0.4005 0.3438; C 0.7104 0.4481 0.3332; H 0.5202 0.6766 0.3461; H 0.2711 0.6693 0.2066; H 0.2893 0.5651 0.3192; H 0.2617 0.3854 0.1769; H 0.2306 0.4988 0.0687; H 0.4608 0.3849 0.1025; H 0.7806 0.5452 0.1405; H 0.8157 0.6632 0.2443; H 0.5543 0.6602 0.1089; H 0.8787 0.2764 0.5780; H 0.2036 0.2733 0.4745; H 0.5063 0.4225 0.4481; H 0.0268 0.4188 0.2841"}, "gas": {"Mn(C5H4tBu)2": {"search": "The learned potential OrbMol-v2 relaxed 32 shaken starts, with any groups turned, and no other isomer tried. DFT relaxed the shape that it has in the crystal's start, and the potential's lowest. The second ended lower, by 1.2 kJ/mol.", "ligand_atoms_at_bonding_distance": "Mn has 10 C", "dipole_D_in_r²SCAN": 0.51, "symmetry_within_0.3_Å": {"symmetry_number": 2, "is_chiral": true}, "lowest_modes_cm-1": "26 29 41 79 80 130 165 197 205 211 214 244", "structure_Å": "Mn 0.688 -0.431 0.203; C -2.149 -0.660 2.656; C -3.323 -2.419 1.302; C -3.180 -0.060 0.460; C -0.884 2.604 -1.663; C 0.864 1.464 -3.037; C 1.398 3.624 -1.871; C -2.433 -1.159 1.230; C 0.616 2.296 -1.767; C 0.955 -2.468 0.119; C 0.428 -1.992 -1.131; C 2.472 0.323 0.895; C 1.385 0.858 1.667; C -0.021 -2.186 1.131; C -0.862 -1.431 -0.868; C 2.295 0.762 -0.458; C 0.560 1.620 0.779; C -1.148 -1.552 0.524; C 1.119 1.570 -0.533; H -1.499 0.229 2.639; H -3.094 -0.391 3.156; H -1.657 -1.432 3.267; H -2.821 -3.222 1.863; H -4.276 -2.187 1.805; H -3.547 -2.798 0.293; H -3.461 -0.391 -0.551; H -2.562 0.846 0.368; H -4.107 0.207 0.992; H -1.108 3.251 -0.800; H -1.470 1.678 -1.561; H -1.224 3.130 -2.569; H 1.935 1.258 -3.185; H 0.334 0.501 -2.984; H 0.504 2.012 -3.922; H 1.236 4.244 -0.976; H 1.068 4.195 -2.754; H 2.479 3.436 -1.964; H 1.908 -2.972 0.270; H 0.909 -2.066 -2.105; H 3.295 -0.285 1.269; H 1.227 0.729 2.737; H 0.088 -2.410 2.191; H -1.513 -0.970 -1.610; H 2.947 0.510 -1.293; H -0.355 2.140 1.058"}}}, "run_times": ["r²SCAN single point on a molecule, to choose its spin, in VASP, 3 runs (45 atoms): 143 to 190 s each on 16 vCPUs (AMD EPYC, Intel Xeon).", "rev-vdW-DF2 relaxation of a crystal and its cell in VASP (90 atoms): 1,672 s on 16 vCPUs (AMD EPYC).", "rev-vdW-DF2 force constants of a crystal by finite differences in VASP, 3 runs (180 atoms): 3,929 to 6,459 s each on 16 vCPUs (AMD EPYC, Intel Xeon).", "phonons and free energies from the force constants, in Phonopy (90 atoms): 4 s on 4 vCPUs (Intel Xeon).", "single points on a crystal, up to r²SCAN+rVV10, in VASP (90 atoms): 981 s on 16 vCPUs (AMD EPYC).", "single points on a crystal, up to PBE0, in VASP (90 atoms): 5,122 s on 32 vCPUs (AMD EPYC).", "rev-vdW-DF2 single point on a molecule in its crystal's shape, in VASP (45 atoms): 328 s on 16 vCPUs (AMD EPYC).", "a search of a molecule's shapes, with the learned potential OrbMol-v2 (45 atoms): 215 s on 8 vCPUs (AMD EPYC).", "rev-vdW-DF2 relaxation of a molecule in VASP, 2 runs (45 atoms): 1,400 to 3,550 s each on 16 vCPUs (AMD EPYC).", "rev-vdW-DF2 force constants of a molecule by finite differences in VASP, 4 runs (45 atoms): 2,345 to 3,541 s each on 16 vCPUs (AMD EPYC, Intel Xeon).", "single points on a molecule, up to r²SCAN+rVV10, in VASP (45 atoms): 519 s on 16 vCPUs (Intel Xeon).", "single points on a molecule, up to PBE0, in VASP (45 atoms): 440 s on 16 vCPUs (AMD EPYC)."]}